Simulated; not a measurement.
{"material": "amorphous In₆₅Ga₃₅ oxide", "nominal_atomic_percent": {"Ga": 14.0, "In": 26.0, "O": 60.0}, "how_its_cells_were_made": "The learned potential PET-MAD-S 1.6 cooled 6 melts of about 100 atoms (starting temperature 3000 to 3500 K) at 71 to 200 K/ps, with its pressure corrected to DFT's, to 45% of their starting temperature, and then to 300 K in a few ps. VASP, in r²SCAN+rVV10 without spin, then relaxed each glass's atoms and volume at 0 K. Springs kept the hot anions from pairing. So fast a quench leaves more disorder than a real glass has, and the composition may really crystallise or unmix.", "cell": "Number 6 of 6. One cell's values scatter about the glass's.", "atoms_in_the_cell": {"Ga": 14, "In": 26, "O": 60}, "structure": {"method": "A learned potential's quench, last relaxed in r²SCAN+rVV10 by our DFT code.", "cubic_cell_side_angstrom": 10.85, "positions_angstrom": {"Ga": [[9.52, 1.34, 2.55], [9.16, 3.9, 4.62], [3.53, 3.3, 1.06], [7.96, 7.13, 4.7], [1.98, 6.18, 1.23], [7.12, 7.14, 8.23], [5.52, 0.75, 1.14], [3.42, 3.02, 4.25], [4.25, 8.45, 7.62], [1.28, 8.37, 6.51], [1.76, 3.95, 9.34], [5.6, 6.88, 2.54], [8.41, 0.96, 10.57], [4.07, 3.85, 7.77]], "In": [[1.17, 7.11, 9.25], [6.32, 4.41, 5.17], [0.14, 7.11, 3.59], [8.46, 6.81, 0.61], [7.85, 9.5, 2.33], [1.12, 4.14, 6.26], [3.22, 8.98, 1.33], [9.44, 1.88, 7.59], [3.86, 0.85, 9.32], [1.75, 1.06, 6.7], [9.65, 4.26, 9.83], [5.96, 9.21, 10.18], [4.59, 6.07, 10.37], [9.58, 5.96, 7.24], [7.06, 3.84, 1.11], [4.9, 9.51, 4.17], [6.78, 3.37, 8.64], [3.49, 6.56, 4.74], [10.8, 9.35, 1.23], [0.85, 1.15, 10.31], [1.88, 0.78, 2.93], [6.83, 10.64, 7.22], [0.13, 3.92, 1.84], [6.79, 1.43, 4.08], [9.97, 10.17, 5.02], [9.57, 9.34, 8.61]], "O": [[4.9, 2.34, 8.46], [0.05, 10.76, 3.18], [2.66, 7.29, 10.68], [6.8, 5.88, 1.6], [9.49, 7.93, 2.18], [10.34, 5.1, 5.46], [7.5, 1.49, 8.1], [5.25, 5.75, 4.04], [9.12, 10.84, 1.18], [2.57, 1.53, 4.88], [5.35, 7.35, 8.73], [2.56, 2.79, 2.56], [4.29, 10.54, 0.17], [0.06, 2.24, 6.24], [1.56, 7.19, 5.16], [1.6, 10.57, 0.84], [8.16, 2.78, 10.39], [5.2, 2.55, 1.16], [1.97, 0.35, 8.63], [8.48, 0.15, 3.83], [4.95, 10.05, 8.3], [5.64, 4.55, 7.12], [9.23, 4.88, 0.92], [2.4, 3.07, 7.53], [10.58, 8.37, 10.2], [8.52, 6.41, 9.24], [0.98, 5.0, 10.84], [3.31, 5.02, 9.0], [10.2, 2.91, 3.52], [8.04, 5.35, 4.17], [9.57, 8.05, 4.85], [4.03, 7.78, 3.08], [7.68, 6.72, 6.53], [5.06, 7.84, 0.73], [3.61, 5.14, 1.23], [7.83, 2.87, 5.38], [10.64, 7.84, 7.53], [2.48, 8.1, 7.88], [5.22, 2.84, 4.26], [0.2, 2.85, 9.2], [7.77, 2.28, 2.34], [6.68, 0.37, 10.57], [0.62, 5.32, 8.17], [10.77, 2.01, 1.17], [6.09, 10.69, 2.61], [1.02, 10.06, 5.94], [5.94, 10.84, 5.41], [7.49, 8.99, 8.45], [2.9, 4.53, 5.22], [4.42, 8.2, 5.83], [1.41, 7.93, 2.02], [2.65, 2.55, 10.45], [6.78, 8.11, 3.63], [3.46, 10.36, 2.94], [8.78, 4.02, 7.91], [7.65, 8.67, 0.4], [6.16, 4.68, 10.15], [9.8, 0.45, 9.41], [9.07, 10.57, 6.85], [1.09, 5.46, 2.76]]}}, "density": {"method": "The volume that VASP's r²SCAN+rVV10 gave after the learned potential's quench.", "known_error": "It was 4% from the measured density (root mean square) in 45 oxide glasses and dense films.", "g_per_cm3": 6.4}, "thermal_conductivity": {"method": "Calculated by the harmonic theory of Allen and Feldman, in r²SCAN+rVV10 without spin, by our plane-wave PAW DFT code. That relaxed the cell's atoms again at its volume, to 0.003 eV/Å, and found its force constants by perturbation theory, at 500 eV and Γ. They were interpolated to 4×4×4 wavevectors, with the long-ranged forces of the Born charges. A mode's diffusivity sums its couplings to the others by the heat flux, and we gave that sum's delta function a Gaussian's standard deviation of 1 meV, which is four spacings of the lower half of the modes. The modes have Bose–Einstein statistics, and the structure is frozen at every temperature. Anharmonicity, the long free paths of sound waves, any electrons' heat and a film's interfaces are left out.", "known_error": "It usually reads low, and it failed its check on films. For about 55 bulk oxide glasses at room temperature, it gave a median 0.8 of the measured value, and 0.65 to 1.1 for eight in ten. About a quarter of those were measured as diffusivities, which we multiplied by our own heat capacities. For 19 oxide and nitride films the median was 0.8 too, but that range was 0.5 to 1.6, and it predicted the changes between one laboratory's films no better than assuming none. In–Zn and In–Ga–Zn oxides read 0.45 to 0.75, and no oxide of Hf or Zr could be checked. Other temperatures are nearly unchecked, and the cold values can be much lower still, as Si₃N₄'s was at 100 K.", "at_300_k_w_per_m_k": 0.8, "along_x_y_and_z_at_300_k_w_per_m_k": [0.83, 0.801, 0.768], "by_temperature_w_per_m_k": {"100 K": 0.458, "150 K": 0.597, "200 K": 0.691, "250 K": 0.755, "300 K": 0.8, "400 K": 0.854, "500 K": 0.883, "600 K": 0.901}}, "dielectric_response": {"method": "Perturbation theory in r²SCAN+rVV10 by our DFT code, on a shifted 2×2×2 mesh, with the ions' part from the harmonic modes at Γ. One soft mode can dominate that part in a cell.", "known_error": "These weren't themselves checked against measurements. In 356 oxide cells both constants were a median 2% above those of a method in VASP, whose static constant erred by about 25% against measured oxides. That one was 1.6 to 1.8 times too high for five of nine films with much La or Zr, and only 0.4 to 0.6 of the four highest measured constants, those of Nb₂O₅, SrTa₂O₆, LaLuO₃ and a bismuth borate.", "electronic_dielectric_constant": 4.19, "static_dielectric_constant": 15.9, "mean_born_charges_e": {"Ga": 2.93, "In": 3.26, "O": -2.1}}, "notes_on_the_results": {"remarks": ["1 of the 6 melts showed Bragg peaks at first, and ended amorphous only when cooled again, faster."]}, "run_times": ["r²SCAN+rVV10 relaxation, perturbation theory with a field and Allen–Feldman sums in our DFT code (100 atoms): 556 s on 16 vCPUs (AMD EPYC)."]}